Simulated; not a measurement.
{"material": "amorphous Al₀.₆P₀.₄O₁.₉ on GaN", "family": "amorphous insulators on GaN and silicon carbide", "design": {"channel": "GaN", "host": "Al", "guest": "P", "share": 0.4, "nitrogen": 0}, "what": "one cell of amorphous Al₀.₆P₀.₄O₁.₉", "formula": "Al24O76P16", "method": "Quenched from the melt with the learned potential PET-MAD, which also gave the vibrations, and relaxed with its cell in r²SCAN (our DFT code). The gap with vibrations is from one snapshot, so its difference from the gap at rest is noisy. A gap is at Γ. It passes over one filled level for every 20 anions, and up to as many empty ones that are spread over fewer than ten atoms. The optical permittivity is from r²SCAN in VASP.", "check_against_measurements": {"summary": "Barriers for holes were compared with 18 photoemission values from three groups, mostly of simple oxides on GaN. A change of insulator within one group's values was 0.63 eV off, against 1.03 eV for predicting no change, but among the metal oxides alone it was hardly better than predicting no change. Barriers for electrons failed the same check (1.6 eV off, no better than no change), and oxynitrides, the interface's own dipole and the other properties are unchecked.", "properties": {"barrier for holes": {"bar": "missed, with an error in a change of 0.63 eV, where 0.5 was allowed and predicting no change gives 1.03", "least_change_taken_as_resolved": "0.65 eV"}}, "failed": {"barrier for electrons": "an error in a change of 1.63 eV, against a bar of 0.50 and 1.60 for predicting no change"}}, "known_limit": "Against 12 measured cases on GaN and SiC, ten of this method's conduction edges were within about 0.8 eV, as often high as low. MgO's was about 3 eV too low, and that of an oxide of Al and Ti 1.5 eV too high. So a change in the barrier for electrons between insulators was no better than predicting none.", "caveats": ["By our own rule, a cell is partly crystallised if its cations' strongest Bragg peak is over half a perfect crystal's. Glassy ones have 0.15 to 0.4 of it, and some lie between.", "The hybrid's gaps of these glasses can miss those of real films by about 2 eV either way. Silica's is 9.9 eV against a measured 8.9 (Afanas'ev and Stesmans, 2000), and MgO's barriers on GaN are 2.3 eV for holes and 0.1 for electrons, against a measured 1.2 and 2.8 (Supardan and colleagues, 2019)."], "quench_ps": 13.8, "partly_crystallised": false, "density_g_cm3": 2.147, "optical_permittivity_zz": 2.075, "gap_ev": {"r2scan": 5.248, "hse06": 6.342, "dielectric_dependent_pbe0": 9.461, "dielectric_dependent_pbe0_with_vibrations": 8.916}, "cations": {"Al": {"anions_around": 4.083, "median_bond_angstrom": 1.767}, "P": {"anions_around": 4.0, "median_bond_angstrom": 1.528}}, "largest_force_left_ev_angstrom": 0.037, "structure_from_learned_potential": {"lattice_angstrom": [[12.209, 0.0, 0.0], [0.0, 12.209, 0.0], [0.0, 0.0, 12.209]], "sites_fractional": [["Al", 0.8774, 0.2683, 0.3505], ["O", 0.1178, 0.901, 0.1858], ["O", 0.789, 0.2734, 0.8541], ["O", 0.7272, 0.5416, 0.325], ["O", 0.3205, 0.5061, 0.5205], ["O", 0.2993, 0.8975, 0.0828], ["Al", 0.6675, 0.7554, 0.7897], ["Al", 0.181, 0.438, 0.7697], ["O", 0.3079, 0.4252, 0.7121], ["P", 0.5712, 0.7958, 0.2444], ["O", 0.1523, 0.7337, 0.982], ["O", 0.282, 0.1813, 0.3673], ["P", 0.5537, 0.4198, 0.0384], ["P", 0.2403, 0.9171, 0.1908], ["O", 0.3949, 0.1826, 0.1954], ["O", 0.7462, 0.8627, 0.8182], ["O", 0.5924, 0.4625, 0.1462], ["P", 0.9764, 0.2374, 0.1286], ["O", 0.9255, 0.925, 0.6404], ["O", 0.1547, 0.8302, 0.6004], ["Al", 0.8259, 0.8023, 0.2306], ["Al", 0.0518, 0.8151, 0.931], ["O", 0.017, 0.1214, 0.1606], ["O", 0.9947, 0.2435, 0.4345], ["Al", 0.455, 0.6763, 0.6752], ["Al", 0.4264, 0.8421, 0.0383], ["O", 0.2114, 0.4908, 0.0376], ["O", 0.5132, 0.8199, 0.3536], ["O", 0.0467, 0.8876, 0.8027], ["O", 0.351, 0.1059, 0.5828], ["O", 0.1527, 0.3375, 0.8652], ["O", 0.4462, 0.3653, 0.5668], ["O", 0.4596, 0.3404, 0.0458], ["O", 0.0854, 0.4915, 0.6709], ["P", 0.4924, 0.6375, 0.9189], ["P", 0.3267, 0.4, 0.5885], ["O", 0.6552, 0.3658, 0.9839], ["O", 0.1263, 0.1218, 0.5353], ["O", 0.8839, 0.5762, 0.4505], ["Al", 0.259, 0.1789, 0.5126], ["Al", 0.1287, 0.5962, 0.9952], ["O", 0.7096, 0.5102, 0.5318], ["P", 0.3417, 0.1133, 0.2832], ["O", 0.0352, 0.1491, 0.8856], ["O", 0.4223, 0.7016, 0.9999], ["O", 0.8095, 0.1481, 0.3291], ["P", 0.511, 0.0358, 0.896], ["Al", 0.5941, 0.5403, 0.2677], ["O", 0.9233, 0.5159, 0.7905], ["O", 0.3258, 0.7213, 0.6375], ["Al", 0.0053, 0.9795, 0.1397], ["Al", 0.9971, 0.0073, 0.8669], ["P", 0.0296, 0.5681, 0.7535], ["P", 0.892, 0.6537, 0.0208], ["O", 0.0206, 0.6881, 0.7311], ["Al", 0.8901, 0.1896, 0.907], ["O", 0.5106, 0.8557, 0.1526], ["O", 0.8196, 0.3829, 0.4142], ["P", 0.8674, 0.7068, 0.4687], ["Al", 0.664, 0.6388, 0.6009], ["Al", 0.4671, 0.4925, 0.491], ["O", 0.0147, 0.9446, 0.9996], ["Al", 0.0233, 0.8173, 0.66], ["O", 0.4175, 0.0294, 0.3353], ["O", 0.6891, 0.8382, 0.2492], ["O", 0.8009, 0.5866, 0.9657], ["O", 0.1189, 0.5526, 0.8488], ["O", 0.6033, 0.6922, 0.9062], ["O", 0.5714, 0.6737, 0.2201], ["O", 0.9913, 0.581, 0.0476], ["O", 0.8479, 0.7093, 0.1253], ["O", 0.2611, 0.2332, 0.0016], ["O", 0.8839, 0.2216, 0.045], ["O", 0.3305, 0.8722, 0.5026], ["O", 0.0028, 0.0398, 0.3942], ["O", 0.4617, 0.0597, 0.7858], ["P", 0.7801, 0.4987, 0.4302], ["O", 0.8605, 0.0562, 0.8592], ["O", 0.8906, 0.9357, 0.223], ["P", 0.8477, 0.003, 0.5842], ["P", 0.2789, 0.8354, 0.6117], ["O", 0.4353, 0.6212, 0.8098], ["O", 0.635, 0.0489, 0.8875], ["O", 0.241, 0.315, 0.5552], ["O", 0.0686, 0.3029, 0.077], ["O", 0.927, 0.7428, 0.9401], ["O", 0.5105, 0.517, 0.965], ["O", 0.696, 0.4433, 0.8034], ["O", 0.5762, 0.7541, 0.679], ["O", 0.8111, 0.966, 0.4703], ["O", 0.25, 0.0447, 0.2182], ["O", 0.921, 0.1124, 0.569], ["O", 0.7394, 0.6417, 0.7307], ["O", 0.4671, 0.1103, 0.9876], ["Al", 0.1817, 0.3585, 0.0117], ["Al", 0.1761, 0.1939, 0.8786], ["O", 0.9588, 0.7445, 0.5401], ["O", 0.9354, 0.3041, 0.2246], ["O", 0.4811, 0.9169, 0.9305], ["O", 0.292, 0.8521, 0.2825], ["Al", 0.3946, 0.2117, 0.0529], ["O", 0.8772, 0.755, 0.3541], ["Al", 0.7399, 0.9991, 0.8025], ["Al", 0.3928, 0.8927, 0.3795], ["P", 0.017, 0.1302, 0.4798], ["Al", 0.7887, 0.5479, 0.8256], ["O", 0.5235, 0.5905, 0.5805], ["O", 0.7518, 0.7219, 0.5146], ["O", 0.3128, 0.9118, 0.7034], ["O", 0.2372, 0.1097, 0.7921], ["Al", 0.865, 0.0218, 0.3445], ["O", 0.5053, 0.4921, 0.3597], ["O", 0.7539, 0.0343, 0.6591], ["P", 0.6758, 0.3299, 0.8528], ["Al", 0.3387, 0.0546, 0.7117], ["O", 0.5812, 0.2685, 0.8146]]}, "structure_after_r2scan": {"lattice_angstrom": [[12.212, 0.029, 0.16], [0.029, 12.424, -0.291], [0.16, -0.291, 12.034]], "sites_fractional": [["Al", 0.874, 0.2653, 0.3631], ["O", 0.1194, 0.9071, 0.1868], ["O", 0.8093, 0.2788, 0.8551], ["O", 0.7244, 0.5312, 0.3171], ["O", 0.318, 0.4987, 0.5311], ["O", 0.3021, 0.8942, 0.0814], ["Al", 0.6627, 0.7553, 0.7954], ["Al", 0.1806, 0.4297, 0.7736], ["O", 0.3146, 0.4243, 0.7255], ["P", 0.5745, 0.8, 0.2471], ["O", 0.147, 0.7311, 0.984], ["O", 0.2783, 0.1839, 0.3702], ["P", 0.5523, 0.4224, 0.0266], ["P", 0.2415, 0.923, 0.1906], ["O", 0.393, 0.1902, 0.1942], ["O", 0.7437, 0.8593, 0.826], ["O", 0.5856, 0.4727, 0.1352], ["P", 0.9748, 0.2326, 0.1346], ["O", 0.9324, 0.9256, 0.644], ["O", 0.1523, 0.8326, 0.5887], ["Al", 0.8273, 0.8046, 0.2328], ["Al", 0.0508, 0.8102, 0.9297], ["O", 0.0172, 0.1196, 0.1624], ["O", 0.9865, 0.2458, 0.4526], ["Al", 0.4477, 0.685, 0.6771], ["Al", 0.4302, 0.8384, 0.0389], ["O", 0.2014, 0.4924, 0.0406], ["O", 0.5126, 0.8339, 0.3555], ["O", 0.047, 0.8797, 0.8026], ["O", 0.3546, 0.0943, 0.572], ["O", 0.145, 0.3344, 0.8682], ["O", 0.4556, 0.3721, 0.5692], ["O", 0.464, 0.3386, 0.0351], ["O", 0.0975, 0.4802, 0.6661], ["P", 0.4874, 0.6342, 0.9175], ["P", 0.3347, 0.3981, 0.5989], ["O", 0.6578, 0.3738, 0.9701], ["O", 0.1245, 0.1304, 0.5438], ["O", 0.8761, 0.5762, 0.4457], ["Al", 0.2612, 0.1751, 0.518], ["Al", 0.1236, 0.5964, 0.996], ["O", 0.6983, 0.5165, 0.5268], ["P", 0.3411, 0.1195, 0.2799], ["O", 0.0403, 0.1389, 0.8855], ["O", 0.4179, 0.6977, 0.0049], ["O", 0.8084, 0.1456, 0.3424], ["P", 0.5084, 0.0284, 0.8945], ["Al", 0.5907, 0.5437, 0.265], ["O", 0.9261, 0.5298, 0.7695], ["O", 0.3198, 0.7292, 0.6413], ["Al", 0.0057, 0.9794, 0.1432], ["Al", 0.9966, 0.0, 0.8699], ["P", 0.0408, 0.5669, 0.7428], ["P", 0.888, 0.6541, 0.0139], ["O", 0.0483, 0.6829, 0.717], ["Al", 0.8957, 0.1854, 0.909], ["O", 0.5176, 0.85, 0.1501], ["O", 0.8148, 0.3842, 0.4181], ["P", 0.8609, 0.7051, 0.4669], ["Al", 0.6552, 0.6446, 0.5986], ["Al", 0.4633, 0.4951, 0.4907], ["O", 0.0113, 0.9394, 0.0014], ["Al", 0.025, 0.8128, 0.6576], ["O", 0.4181, 0.0382, 0.3281], ["O", 0.6912, 0.8433, 0.2529], ["O", 0.7985, 0.5875, 0.9559], ["O", 0.1169, 0.5487, 0.8475], ["O", 0.5986, 0.6875, 0.9083], ["O", 0.5767, 0.6781, 0.2298], ["O", 0.9839, 0.582, 0.0438], ["O", 0.8417, 0.7144, 0.1193], ["O", 0.2588, 0.2408, 0.0036], ["O", 0.8834, 0.215, 0.0508], ["O", 0.3358, 0.8706, 0.5039], ["O", 0.0047, 0.0468, 0.3977], ["O", 0.4694, 0.0417, 0.7781], ["P", 0.7735, 0.4984, 0.4258], ["O", 0.8613, 0.0523, 0.8658], ["O", 0.8934, 0.9345, 0.2288], ["P", 0.8525, 0.9998, 0.5919], ["P", 0.2745, 0.8392, 0.6099], ["O", 0.4304, 0.6237, 0.8074], ["O", 0.6318, 0.0466, 0.8955], ["O", 0.2539, 0.3083, 0.5698], ["O", 0.065, 0.2989, 0.0826], ["O", 0.9274, 0.7368, 0.9314], ["O", 0.5034, 0.5129, 0.9526], ["O", 0.7134, 0.4356, 0.7868], ["O", 0.5708, 0.7578, 0.6861], ["O", 0.8185, 0.9625, 0.4754], ["O", 0.2525, 0.0504, 0.2114], ["O", 0.9208, 0.1102, 0.5821], ["O", 0.7313, 0.6417, 0.7269], ["O", 0.4527, 0.1066, 0.9811], ["Al", 0.174, 0.3608, 0.017], ["Al", 0.1773, 0.1948, 0.8796], ["O", 0.9486, 0.74, 0.5444], ["O", 0.933, 0.2977, 0.2359], ["O", 0.4822, 0.9123, 0.9302], ["O", 0.2904, 0.8669, 0.2862], ["Al", 0.3919, 0.2167, 0.0498], ["O", 0.8765, 0.7507, 0.3525], ["Al", 0.7405, 0.9933, 0.8123], ["Al", 0.3928, 0.9082, 0.3812], ["P", 0.0149, 0.1347, 0.4901], ["Al", 0.7908, 0.5499, 0.8117], ["O", 0.5151, 0.6003, 0.5761], ["O", 0.7436, 0.7238, 0.5116], ["O", 0.2983, 0.9192, 0.705], ["O", 0.2545, 0.1265, 0.7872], ["Al", 0.8666, 0.0229, 0.3516], ["O", 0.4991, 0.496, 0.3558], ["O", 0.7553, 0.0265, 0.6688], ["P", 0.6941, 0.3282, 0.8408], ["Al", 0.3463, 0.0536, 0.7057], ["O", 0.609, 0.2579, 0.7973]]}, "run_times": ["r²SCAN and HSE06 on the channel's crystal in our DFT code (4 atoms): 11 s on 16 vCPUs (Intel Xeon).", "melt, quench and vibrations of the glass with PET-MAD, 6 runs (116 atoms): 2,844 to 3,034 s each on 4 vCPUs (AMD EPYC).", "r²SCAN relaxation of the glass in our DFT code, with no result: 338 s on 16 vCPUs (AMD EPYC).", "r²SCAN relaxation of the glass in our DFT code, 5 runs (116 atoms): 113 to 223 s each on 16 vCPUs (AMD EPYC).", "levels of the glass in our DFT code, once with HSE06 and twice with dielectric-dependent PBE0, 5 runs (116 atoms): 289 to 526 s each on 16 vCPUs (AMD EPYC, Intel Xeon).", "melt and quench of the insulator on the channel with PET-MAD, 10 runs (299 atoms): 737 to 2,264 s each on 16 vCPUs (AMD EPYC, Intel Xeon).", "r²SCAN relaxation of the stack in our DFT code, 10 runs (389 atoms): 384 to 886 s each on 16 vCPUs (AMD EPYC, Intel Xeon)."]}